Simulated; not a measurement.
{"formula": "FeN2F2", "space_group": "C2/m", "property": "band gap", "method": {"name": "HSE06, without phonons or spin–orbit coupling", "program": "dft", "known_error": "In our tests on 44 magnetic insulators of 3d metals, HSE06 missed the measured gap, mostly an edge of absorption, by 0.7 eV on average, and was usually too wide."}, "notes": ["Whether the gap is direct is judged in the zone of the magnetic cell, which is twice as large as the crystal's primitive cell and folds its bands.", "Excitations within a partly filled d shell can absorb light far below this gap.", "The remaining notes are on the crystal's structure and ground state.", "r²SCAN+rVV10 can choose the wrong magnetic order, or give one to a crystal that really has none."], "caution": "The crystal's structure or ground state is in some doubt; see the notes after the results.", "structure": {"cell": {"a": 5.752, "b": 3.249, "c": 7.926, "beta": 107.34}, "sites": [["Fe", "2a", 0, 0, 0], ["N", "4i", 0.4974, 0, 0.4314], ["F", "4i", 0.2894, 0, 0.8847]], "relaxed_in": "r²SCAN+rVV10", "starting_structure": "a calculated one from the Alexandria database"}, "values": {"band_gap_eV": 4.24, "gap_type": "direct", "least_direct_gap_eV": 4.24}, "ground_state": {"method": "r²SCAN+rVV10", "program": "dft", "energy_above_hull_meV_per_atom": 87, "band_gap_eV": 1.29, "magnetic_order": "antiferromagnetic"}, "notes_on_the_results": {"notes": ["The remaining notes are on the crystal's structure and ground state.", "In its magnetic order, a distortion strains the crystal by up to 2.6% and shifts atoms by up to 0.07 Å, which is averaged out in the structure that is given."]}, "run_times": {"this_property": ["HSE06 single point with band energies (10 atoms, 64 k-points, bands at 4 k-points, spin-polarised): 25 s on 16 vCPUs (AMD EPYC)."]}}